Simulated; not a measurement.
{"formula": "Sc2PdZn", "space_group": "P4/mmm", "property": "Bader charges", "method": {"name": "r²SCAN, with Bader's analysis of the density", "program": "our DFT code", "known_error": "In our tests on over 100 crystals, our DFT code's and VASP's mean charges of an element differed by 0.01 e in the median, and by about 0.3 e at most, in perchlorates, where our DFT code's match a calculation with all the electrons."}, "notes": ["A Bader charge is not an oxidation state: in a salt it's usually smaller, and in an alloy it also counts how the atoms share the space.", "Our own script averages the atoms' charges, and gives any maximum of the density on a bond between two like atoms of a non-metal or metalloid to those atoms.", "Electrons between the atoms, as in an electride, count as an atom's unless the density has a maximum there."], "caution": "The crystal's structure or ground state is in some doubt; see the notes after the results.", "structure": {"cell": {"a": 3.318, "c": 6.595}, "sites": [["Sc", "2g", 0, 0, 0.246], ["Pd", "1c", 0.5, 0.5, 0], ["Zn", "1d", 0.5, 0.5, 0.5]], "relaxed_in": "r²SCAN", "starting_structure": "a calculated one from the Open Quantum Materials Database"}, "values": {"mean_charges_e": {"Sc": 1.53, "Pd": -1.74, "Zn": -1.31}, "mean_basin_volumes_Å3": {"Sc": 11.6, "Pd": 25.9, "Zn": 23.6}}, "ground_state": {"method": "r²SCAN", "program": "our DFT code", "energy_above_hull_meV_per_atom": 0, "magnetic_order": "none"}, "notes_on_the_results": {"notes": ["The remaining notes are on the crystal's structure and ground state.", "Learned potentials relaxed some other structures of this formula and put them higher, and DFT didn't calculate them, so one may still be lower."]}, "run_times": {"this_property": ["Our DFT code, r²SCAN single point with Bader charges (4 atoms, 2,744 k-points): 20 s on 4 vCPUs (AMD EPYC)."]}}